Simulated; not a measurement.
{"step": "SiF2I2* → SiFI2* + F*", "face": "C54-TiSi₂(131)", "about": "Part of a network of reactions for the thermal atomic layer deposition of TiSi2 on itself. The slab was cut from the crystal at rev-vdW-DF2's lattice (a = 4.805, b = 8.267, c = 8.541 Å), and is 7.5 Å thick, with its lowest 50% of atoms held and Si and Ti outermost. In rev-vdW-DF2 its surface energy is 10% above that of the lowest face that was tried, (111), at chemical potentials midway between those of the film's equilibria with its two neighbouring solids. In rev-vdW-DF2's tests of this slab with Cl, CO and an adatom, a finer k-mesh than the energies' moved an energy of adsorption by up to 0.01 eV (0.8%), a wider cell (where the site was the same) by 0.008 eV (0.5%), and more held layers by 0.01 eV (0.7%), where the percentages are of those energies' mean size. By rev-vdW-DF2's static energies this ending would take up more Si even at the film's Si-poor limit, so a lone fragment here binds to a face that would probably be partly covered. The film is taken to be this form of the crystal, though it may grow in another, or be amorphous.", "method": "Plane-wave PAW DFT in our DFT code. rev-vdW-DF2 made the structures and vibrations, from starts that learned potentials proposed, and r²SCAN+rVV10, optB88-vdW and RPBE are single points on those structures. optB88-vdW is close kin to rev-vdW-DF2, so their agreement shows little, and RPBE has no dispersion, so it binds large fragments too weakly. A star marks what is adsorbed. Each fragment is alone in its cell on a clean face, where a film that grows is crowded and rough. Energies are electronic, with no zero-point energy unless they say so. The slab is Ti24Si48, with its lowest 36 atoms held, in a cell of 1.11 nm² by 25 Å, with a dipole correction. Its k-mesh is 2×2 shifted for structures and 3×3 shifted for energies, which are extrapolated from a Gaussian smearing of 0.2 eV. Each energy had a search for lower electronic states. rev-vdW-DF2's also tested for a magnet, and the other methods have spin only where it found one. Wavenumbers are with the slab held still, so by the reduced mass the stretch of a bond to one of its atoms is too low, by up to about half where that atom is much the lighter. Reactants and products are each at their lowest found, and apart, from runs that aren't among those timed here. For a metal complex that any cycle doses, a whole silane, H2, O2, O3 and N2O, that is only among the forms in which it lands from the gas. Free molecules and solids were relaxed in rev-vdW-DF2 too, in cells and meshes of their own, and each method has one cutoff for them and the slab. Atoms count as bonded within 1.22 times the sum of their covalent radii plus 0.1 Å, and hollows of different stacking aren't told apart.", "search": "The learned potential PET-MAD began 36 scans and 80 guesses with the bonds half made, and refined the lowest. Another learned potential climbed from 32 copies of the lowest tops. DFT tried 1 of the lowest paths, and a lower one may exist. Moves between sites and conformers are taken to be faster than the step. One calculator jumped between all these structures, which is the likely cause of any warning on its trajectory's energy.", "known_errors": ["Against 15 barriers of small molecules on Ru, Rh, Ir and NiAl, derived from measurements (three are those of functionals that match molecular beams, one of them RPBE), the mean absolute error was 0.41 eV (46% of the mean size) in rev-vdW-DF2, 0.50 (55%) in r²SCAN+rVV10, 0.35 (39%) in optB88-vdW and 0.16 (18%) in RPBE. On average rev-vdW-DF2 put the 7 from the gas 0.56 eV (77%) too low, the 5 splittings on the surface 0.29 eV (31%) too low and the 3 recombinations 0.28 eV (22%) too high. In rev-vdW-DF2, 29 differences between them of over 0.2 eV (0.87 on average) were 58% off, and 86% had the right sign. So rev-vdW-DF2 missed our pass mark (0.2 eV and 25%, with differences under 50% off and 85% right in sign). RPBE met it. Trends between faces are barely tested. No measured case had a halogen, a precursor or a large ligand, or was on Mo or a silicide.", "A random 162 steps were searched again on PET-MAD alone, about three times as hard and from another seed. In rev-vdW-DF2 its top was over 0.1 eV lower (about 14% of a typical barrier) in 24, and that much higher in 11. Only 10 of the lower ones were converged saddles that lead to the products, and those were at most 0.5 eV lower.", "As a test of the program alone, VASP made r²SCAN+rVV10 single points on the same structures for 1099 steps of smaller fragments without spin. Its barriers differed from our DFT code's by a mean 0.004 eV (0.6% of their mean size), and by at most 0.03."], "outcome": "On the lowest proposed path DFT couldn't converge this step's saddle, so the barrier is only an estimate, which may be too high or too low. The top is no stationary point: DFT relaxed it with its reacting coordinates held where PET-MAD's path was highest, and with springs on any other bond within the adsorbate that was about to part. ", "in_rev-vdW-DF2": {"apart": {"F*": "F to 1 Ti", "SiFI2*": "Si to 1 Si and 2 Ti; I to 1 Ti (×2)"}, "at_the_top": {"bonds_to_the_slab_Å": {"Si2–Ti(s)": [2.68], "Si2–Si(s)": [2.9], "F3–Si(s)": [1.83], "I4–Ti(s)": [2.8], "I5–Ti(s)": [2.98, 3.01]}, "own_bonds_Å": {"F1–Si2": 1.62, "Si2–F3": 2.12, "Si2–I4": 2.75, "Si2–I5": 3.0}, "bader_charge_e": -1.32, "bader_charges_e": {"F1": -0.85, "Si2": 1.28, "F3": -0.88, "I4": -0.43, "I5": -0.43}, "work_function_eV": {"clean": 4.38, "with_it": 4.73}, "d_band_centre_of_the_bonded_atoms_when_clean_eV": 1.04, "largest_move_of_a_slab_atom_Å": 0.17, "wavenumbers_cm-1": "144i 10 40 52 75 81 95 96 143 159 181 204 240 394 810", "structure_Å": "F1 0.00 0.00 3.86; Si2 -0.14 0.39 2.30; F3 1.31 -1.06 1.76; I4 1.99 2.11 2.55; I5 -1.82 -2.10 2.15; Ti(s) -1.60 0.03 0.08; Si(s) 0.89 -1.01 -0.02; Ti(s) 2.05 3.30 0.02; Ti(s) -0.74 -2.89 -0.55"}}, "notes": ["SiF2I2* has no energy, as it relaxed to SiF2* + 2 I*."], "doubts": ["Some of these results are doubtful; see the notes after them."], "notes_on_the_results": {"doubts": ["On PET-MAD the molecule broke as it landed in 45 of 112 tries, so it probably also has a faster way to split than this one."]}, "run_times": ["a search for a fragment's poses with the learned potential PET-MAD (77 atoms): 1,184 s on 16 vCPUs (AMD EPYC).", "a search for a step's saddles with the learned potential PET-MAD (77 atoms): 2,712 s on 16 vCPUs (Intel Xeon).", "rev-vdW-DF2 search for a saddle and its ends in our DFT code, with the learned potential PET-MAD choosing the steps (77 atoms): 2,170 s on 16 vCPUs (Intel Xeon).", "rev-vdW-DF2 relaxation of a slab in our DFT code (72 atoms): 31 s on 16 vCPUs (AMD EPYC).", "rev-vdW-DF2 single point on a slab in our DFT code, with a search for lower electronic states, 3 runs (72 to 77 atoms): 14 to 367 s each on 16 vCPUs (AMD EPYC, Intel Xeon).", "r²SCAN+rVV10 single point on a slab in our DFT code, with a search for lower electronic states, 2 runs (72 to 77 atoms): 104 to 132 s each on 16 vCPUs (AMD EPYC, Intel Xeon).", "optB88-vdW single point on a slab in our DFT code, with a search for lower electronic states, 2 runs (72 to 77 atoms): 31 to 79 s each on 16 vCPUs (AMD EPYC, Intel Xeon).", "RPBE single point on a slab in our DFT code, with a search for lower electronic states, 2 runs (72 to 77 atoms): 22 to 40 s each on 16 vCPUs (AMD EPYC, Intel Xeon).", "searches for saddles and their ends with a learned potential, and not DFT (77 atoms): 30 s on one shared H100.", "rev-vdW-DF2 force constants of an adsorbate by finite differences in our DFT code (77 atoms): 406 s on 16 vCPUs (Intel Xeon)."]}